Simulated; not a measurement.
{"formula": "Ca2CoWO6", "space_group": "C2/m", "property": "orbital make-up of the electronic states", "method": {"name": "r²SCAN+U (U = 2.3 eV on Co and 3 eV on W), with Löwdin's projections of the states", "program": "our DFT code", "known_error": "In our tests on eleven compounds of Cr to Ni, VASP's U, which acts on other orbitals than our DFT code's, gave the d states 1 to 9 points more of the valence edge, in one made the lowest empty state another band's, and moved the d states' centre up by up to 0.4 eV and the anion's p down by up to 0.6 in the five where those were compared, while another choice of orbitals often changes a share by 10 to 60% of itself."}, "notes": ["Our DFT code projects the states on free atoms' orbitals, made orthogonal by Löwdin's method, and our own script averages over energy, so counts and shares are approximate.", "A shell's centre is the mean energy of the middle 80% of its filled states, over all its element's atoms, and its marks are the means around their 10% and 90% points. Its count includes its share of the bonds, so a formally empty shell has one too.", "What a shell has below the lowest energy that is counted, as in the 2s bands of N, O and F, is left out, so its count can be short.", "Energies are from the valence-band top, and states are counted down to −12 eV. A shell may have gaps between its marks, so its centre is a mean and needn't be a level. Weight in a distant band can pull a mark far out, and the centre too.", "The U lowers the filled states of the shell that it acts on and raises the empty ones, so these figures depend on its size.", "The shares of the highest filled and the lowest empty state are means over any states that are degenerate with them. Those within 0.3 eV can differ, since a flatter band nearby can outweigh that state.", "The rest of the states lies in shells that aren't named, such as most elements' outer s, or in no orbital, as between the atoms. Most metals' empty p shells aren't projected on, so their neighbours' counts and shares take in part of that weight.", "The empty d shell of Ca is projected on for the shares, and not for the counts.", "The d shell of Ca is wide enough to take in part of the neighbours' states, so its weight in the filled states can be too high.", "These states are calculated without spin–orbit coupling, which would split W 5d.", "The remaining notes are on the crystal's structure and ground state.", "In our tests on oxides, the gap in r²SCAN with a U missed measured ones by 0.5 eV on average, and was about as often too wide as too narrow.", "r²SCAN+U can choose the wrong magnetic order, or give one to a crystal that really has none."], "caution": "The crystal's structure or ground state is in some doubt; see the notes after the results.", "structure": {"cell": {"a": 9.502, "b": 5.498, "c": 5.501, "beta": 125.12}, "sites": [["Ca", "4i", 0.2505, 0, 0.7314], ["Co", "2a", 0, 0, 0], ["W", "2d", 0, 0.5, 0.5], ["O", "4i", 0.2641, 0, 0.1639], ["O", "8j", 0.0551, 0.2572, 0.3169]], "relaxed_in": "r²SCAN+U (U = 2.3 eV on Co and 3 eV on W)", "starting_structure": "a calculated one from the Alexandria database"}, "values": {"filled_shells": {"Co 3d": {"electrons_per_atom": 7.2, "centre_eV": -2.59, "lower_mark_eV": -5.5, "upper_mark_eV": -0.3}, "W 5d": {"electrons_per_atom": 3.0, "centre_eV": -5.17, "lower_mark_eV": -6.2, "upper_mark_eV": -3.3}, "O 2p": {"electrons_per_atom": 5.1, "centre_eV": -3.19, "lower_mark_eV": -5.7, "upper_mark_eV": -1.3}}, "shares_within_0.3_eV_of_the_valence_band_top_percent": {"Co 3d": 64, "O 2p": 33, "Ca 3d": 1, "W 5d": 1, "the rest": 1}, "shares_within_0.3_eV_of_the_conduction_band_bottom_percent": {"W 5d": 44, "Co 3d": 32, "O 2p": 15, "Ca 3d": 5, "the rest": 4}, "shares_of_the_highest_filled_state_percent": {"Co 3d": 61, "O 2p": 37, "Ca 3d": 1, "the rest": 1}, "shares_of_the_lowest_empty_state_percent": {"W 5d": 42, "Co 3d": 34, "O 2p": 15, "Ca 3d": 5, "the rest": 4}}, "ground_state": {"method": "r²SCAN+U", "program": "our DFT code", "energy_above_hull_meV_per_atom": 26, "magnetic_order": "antiferromagnetic"}, "notes_on_the_results": {"notes": ["The remaining notes are on the crystal's structure and ground state.", "The crystal lies 26 meV per atom above another structure of this formula, a measured one (COD 7222332) in space group P2_1/c.", "The electrons with a U may settle in several states, and this is the lowest that a search found in this cell."]}, "run_times": {"this_property": ["Our DFT code, r²SCAN+U single point with density of states, 2 runs (20 atoms, 108 k-points, 1,183-point k-mesh for the density of states, spin-polarised): 85 s to 2.2 min each on 16 vCPUs.", "Of these, the runs added for the analysis of the shells (methods run: r²SCAN+U) used 35 vCPU-minutes.", "Of these, the runs added for the analysis of the band edges (methods run: r²SCAN+U) used 23 vCPU-minutes.", "A calculation may also rest on runs that weren't added for it."]}}